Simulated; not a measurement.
{"material": "amorphous SiO₂/largely crystalline HfO₂ with an oxide layer of 50% Ge and 50% Rb, at 3.6×10¹⁴ cations/cm²", "family": "thinner and thicker dipole layers between amorphous silica and largely crystalline hafnia", "design": {"dopant": "Rb", "codopant": "Ge", "share": 50, "cations": 4}, "added_cations_1e14_per_cm2": {"Ge": 1.81, "Rb": 1.81}, "method": "Learned potentials made this structure. NEP89 quenched the two films, and PET-MAD relaxed them, and then, with every mass set to 25 u, melted the middle of the stack at 5000 K, held it at 3200 K for 4.5 ps, cooled it to 1400 K in 9 ps and then to 100 K, and relaxed it. r²SCAN at 500 eV (PAW, Γ point, dipole correction) then relaxed it for up to 12 steps, towards 0.12 eV/Å. Atoms tagged 0 stayed where the potentials put them, and those tagged 2 moved as one body. The undoped stacks' and crystalline oxides' values were calculated beforehand in the DFT code, with the same PAW files. A threshold shift is the vacuum step of a blank, which is the same stack with a layer of HfO₂, less this stack's. The blank's layer has as many cations as this one. What HSE06 adds to the blank is taken from a blank with eight. No cell was tested for whether bonds still join the silica to the hafnia.", "check_against_measurements": "At this dose the method failed its check. With La, Al and Y, mean shifts from the blank were 0.165 V off, where predicting no shift gives 0.166, though the three came out in the measured order. From the stack with no layer, which wasn't the check's zero, they were 0.05 V off. The measured values were interpolated or scaled from other doses, and the other elements and quantities are unchecked at this one. No measured shift was compared for Ge. No measured shift was compared for Rb.", "limits": "There is no silicon channel, gate metal or fixed charge, and the layer was put at the interface by hand. The potentials have no explicit long-range electrostatics. PET-MAD's energies favour large dipoles more than r²SCAN's do, so it probably exaggerates differences between layers. The slab's free faces can set its gap. The melt's height is fixed by an assumed volume for each oxide, which the added thickness mostly repeats.", "note": "This is one small glass. Its step scatters from glass to glass by 0.6 to 1.2 V, depending on the layer, so only the mean of many is a prediction. A state's shares are as the DFT code divides it among the atoms, and another division would give other shares.", "zero_of_the_shifts": "The blank only adds HfO₂ to HfO₂, which should shift nothing, yet its vacuum step lies 0.21 ± 0.05 V from that of the stack with no layer, for an unknown cause. So the zero of these shifts is unsure by about that much, and those from the blank were mostly more negative than the measured ones.", "threshold_shift_of_all_cells_V": {"mean": -0.811, "standard_error": 0.086, "cells": 125, "mean_from_the_stack_with_no_layer": -0.596}, "r2SCAN": {"vacuum_step_hafnia_less_silica_eV": -0.931, "slab_gap_eV": 3.478, "highest_filled_state_shares": {"O": 0.93, "Si": 0.0, "Hf": 0.06, "Rb": 0.01, "Ge": 0.0}, "lowest_empty_state_shares": {"O": 0.44, "Si": 0.0, "Hf": 0.55, "Rb": 0.0, "Ge": 0.0}, "threshold_shift_V": -0.382, "largest_force_left_eV_per_angstrom": 0.103, "dopants": {"Ge": {"effective_coordination_number": 3.95, "oxygen_bond_angstrom": 1.744, "share_of_its_oxygens_on_Si": 0.25, "share_of_its_oxygens_on_Hf": 0.75}, "Rb": {"effective_coordination_number": 4.58, "oxygen_bond_angstrom": 2.956, "share_of_its_oxygens_on_Si": 0.5, "share_of_its_oxygens_on_Hf": 0.6}}, "Si_O_Si_bridges": 46, "oxygens_on_one_Si": 4, "O_O_bonds": 0}, "structure_from_the_learned_potentials": {"cell_angstrom": [10.5, 10.5, 28.0], "elements": "O Si O Si O O O Si Si Si Si O O O O O O O Si O O O O O O O O Si Si O O O Si Si Si Si O O O O O Si O Si Si O O Si O O O Si Si Si O O Si O O O O O O O O O O Si Si O O Si O O O O Hf O Hf O Hf O O O O O O O Hf O O O O Hf O Hf Hf Hf Hf Hf O O O O O O O O Hf Hf O O O O O O O O Hf Hf O O Hf O Hf O O Hf O Hf O Hf O O Hf O Hf O Hf Hf O Hf O O Rb Rb O O Ge O Ge O O", "tags": "111000110111011110001100110111010010110011110001111000000001000001000001122112111111121221121221221122221211112111222112122222222112112122121122111111111", "positions_angstrom": [[8.046, 5.2, 12.021], [5.259, 2.387, 10.898], [6.2, 2.505, 9.584], [8.991, 2.382, 6.379], [5.299, 9.043, 7.278], [9.316, 6.219, 5.293], [2.322, 1.01, 12.977], [8.923, 0.952, 11.592], [4.609, 7.704, 7.861], [1.932, 4.895, 11.355], [6.559, 1.276, 13.283], [2.004, 0.205, 10.472], [9.418, 9.768, 7.64], [10.494, 1.275, 11.743], [7.052, 5.299, 9.67], [2.875, 6.281, 11.347], [4.338, 5.177, 9.535], [3.86, 3.095, 8.166], [1.38, 1.75, 6.738], [6.755, 5.609, 5.286], [2.54, 3.808, 12.353], [4.472, 7.713, 9.504], [10.026, 8.776, 5.292], [5.055, 3.831, 6.027], [5.711, 3.802, 11.614], [8.514, 1.339, 10.083], [8.08, 2.36, 7.733], [4.29, 6.46, 10.524], [9.509, 5.79, 11.537], [9.489, 7.338, 12.059], [10.437, 7.407, 7.491], [8.031, 1.729, 12.678], [5.292, 5.45, 5.959], [2.692, 6.386, 6.31], [2.837, 1.119, 9.45], [8.342, 5.941, 8.919], [5.582, 6.354, 11.536], [9.587, 5.675, 9.91], [0.071, 2.704, 6.651], [8.96, 0.892, 5.674], [1.941, 4.338, 9.814], [1.317, 0.342, 11.914], [0.448, 5.199, 11.953], [9.975, 8.77, 11.486], [9.948, 10.167, 6.142], [8.339, 5.241, 7.478], [8.464, 3.611, 5.46], [7.395, 1.623, 8.974], [8.765, 9.82, 11.746], [0.794, 9.322, 12.276], [5.65, 1.173, 11.903], [4.161, 2.634, 6.644], [5.199, 0.071, 7.793], [8.218, 5.172, 5.859], [0.951, 0.298, 6.14], [2.693, 2.35, 5.972], [10.4, 7.28, 5.86], [2.547, 5.174, 7.403], [3.906, 0.121, 8.771], [10.32, 8.668, 9.903], [8.208, 7.57, 8.76], [5.4, 6.366, 7.326], [3.919, 6.022, 5.276], [6.625, 0.3, 8.501], [1.715, 1.569, 8.301], [3.71, 2.14, 10.44], [4.995, 1.237, 6.667], [9.597, 8.398, 8.49], [3.162, 4.442, 8.731], [3.12, 7.67, 7.204], [1.366, 6.71, 5.458], [6.615, 5.088, 11.212], [5.154, 4.268, 16.679], [1.845, 9.818, 22.72], [1.846, 6.32, 22.724], [0.332, 2.934, 19.187], [4.452, 4.573, 18.502], [1.843, 2.818, 22.72], [6.266, 8.033, 18.114], [8.602, 4.786, 17.062], [4.571, 0.895, 18.542], [10.34, 6.055, 19.036], [2.803, 5.913, 18.862], [5.968, 6.036, 19.054], [5.843, 2.337, 14.253], [4.25, 4.571, 20.711], [8.591, 10.203, 17.68], [9.499, 4.576, 20.709], [2.996, 8.069, 22.296], [5.747, 9.781, 19.062], [0.222, 10.128, 18.976], [9.503, 8.068, 20.711], [6.766, 10.396, 14.1], [2.992, 1.069, 22.293], [6.77, 1.071, 20.907], [8.289, 5.087, 18.977], [0.41, 9.818, 21.191], [5.66, 6.32, 21.195], [2.951, 7.989, 18.785], [7.311, 0.128, 16.086], [9.496, 1.075, 20.708], [1.525, 4.571, 20.906], [9.536, 9.822, 22.659], [9.534, 2.823, 22.66], [6.771, 8.68, 16.368], [9.538, 6.32, 22.666], [5.879, 1.14, 16.933], [0.393, 2.664, 14.047], [1.595, 0.388, 17.328], [9.34, 1.479, 18.594], [6.774, 4.572, 20.905], [1.269, 7.998, 17.85], [0.12, 1.854, 17.006], [8.155, 3.02, 18.85], [4.246, 1.07, 20.71], [7.097, 6.32, 22.723], [4.287, 9.821, 22.668], [3.042, 3.107, 14.886], [4.672, 2.6, 15.823], [8.241, 1.071, 22.292], [3.0, 10.054, 18.742], [4.287, 6.318, 22.664], [8.246, 8.069, 22.295], [1.53, 8.07, 20.904], [2.992, 4.568, 22.294], [7.094, 2.822, 22.722], [6.777, 8.069, 20.906], [5.656, 2.821, 21.194], [7.096, 9.819, 22.721], [9.766, 3.093, 15.536], [2.858, 3.454, 18.114], [5.658, 9.819, 21.195], [1.254, 9.925, 15.838], [4.386, 7.717, 17.526], [0.407, 2.821, 21.191], [8.124, 7.203, 18.487], [8.244, 4.571, 22.294], [1.521, 1.07, 20.904], [9.823, 8.332, 18.146], [0.409, 6.321, 21.195], [5.273, 2.777, 19.124], [1.285, 4.566, 18.386], [4.252, 8.076, 20.713], [4.284, 2.82, 22.663], [7.06, 7.59, 13.858], [1.916, 7.636, 14.841], [8.353, 1.788, 15.63], [0.626, 4.826, 16.497], [2.049, 2.65, 13.588], [9.306, 4.967, 14.6], [9.647, 5.825, 16.061], [9.69, 7.53, 16.214], [3.424, 1.257, 16.888]]}, "structure_after_r2SCAN": {"cell_angstrom": [10.5, 10.5, 28.0], "elements": "O Si O Si O O O Si Si Si Si O O O O O O O Si O O O O O O O O Si Si O O O Si Si Si Si O O O O O Si O Si Si O O Si O O O Si Si Si O O Si O O O O O O O O O O Si Si O O Si O O O O Hf O Hf O Hf O O O O O O O Hf O O O O Hf O Hf Hf Hf Hf Hf O O O O O O O O Hf Hf O O O O O O O O Hf Hf O O Hf O Hf O O Hf O Hf O Hf O O Hf O Hf O Hf Hf O Hf O O Rb Rb O O Ge O Ge O O", "tags": "111000110111011110001100110111010010110011110001111000000001000001000001122112111111121221121221221122221211112111222112122222222112112122121122111111111", "positions_angstrom": [[8.07, 5.259, 12.043], [5.284, 2.424, 10.983], [6.279, 2.462, 9.7], [8.991, 2.382, 6.379], [5.299, 9.043, 7.278], [9.316, 6.219, 5.293], [2.331, 1.043, 13.032], [8.955, 0.99, 11.595], [4.609, 7.704, 7.861], [1.943, 4.895, 11.354], [6.648, 1.492, 13.404], [2.014, 0.274, 10.498], [9.418, 9.768, 7.64], [10.517, 1.342, 11.799], [7.063, 5.307, 9.686], [2.874, 6.283, 11.326], [4.339, 5.19, 9.52], [3.86, 3.095, 8.166], [1.38, 1.75, 6.738], [6.755, 5.609, 5.286], [2.586, 3.807, 12.326], [4.468, 7.722, 9.495], [10.026, 8.776, 5.292], [5.055, 3.831, 6.027], [5.711, 3.875, 11.631], [8.591, 1.273, 10.048], [8.08, 2.36, 7.733], [4.292, 6.469, 10.519], [9.536, 5.82, 11.532], [9.548, 7.369, 12.048], [10.437, 7.407, 7.491], [8.055, 1.841, 12.608], [5.292, 5.45, 5.959], [2.692, 6.386, 6.31], [2.861, 1.148, 9.454], [8.342, 5.941, 8.919], [5.592, 6.407, 11.518], [9.597, 5.693, 9.903], [0.071, 2.704, 6.651], [8.96, 0.892, 5.674], [1.947, 4.322, 9.813], [1.337, 0.404, 11.943], [0.452, 5.177, 11.94], [10.013, 8.81, 11.493], [9.948, 10.167, 6.142], [8.339, 5.241, 7.478], [8.464, 3.611, 5.46], [7.43, 1.601, 8.991], [8.809, 9.86, 11.802], [0.828, 9.372, 12.277], [5.602, 1.314, 12.124], [4.161, 2.634, 6.644], [5.199, 0.071, 7.793], [8.218, 5.172, 5.859], [0.951, 0.298, 6.14], [2.693, 2.35, 5.972], [10.4, 7.28, 5.86], [2.547, 5.174, 7.403], [3.906, 0.121, 8.771], [10.316, 8.7, 9.9], [8.208, 7.57, 8.76], [5.4, 6.366, 7.326], [3.919, 6.022, 5.276], [6.625, 0.3, 8.501], [1.715, 1.569, 8.301], [3.766, 2.143, 10.441], [4.995, 1.237, 6.667], [9.597, 8.398, 8.49], [3.162, 4.442, 8.731], [3.12, 7.67, 7.204], [1.366, 6.71, 5.458], [6.631, 5.146, 11.238], [5.135, 4.649, 16.818], [2.016, 10.289, 22.966], [2.017, 6.791, 22.971], [0.488, 3.378, 19.436], [4.612, 5.002, 18.707], [2.014, 3.289, 22.967], [6.452, 8.495, 18.359], [8.672, 5.337, 17.304], [4.779, 1.38, 18.776], [10.516, 6.528, 19.279], [3.0, 6.374, 19.089], [6.188, 6.453, 19.261], [6.079, 2.636, 14.38], [4.421, 5.041, 20.957], [8.783, 10.673, 17.861], [9.671, 5.047, 20.956], [3.167, 8.54, 22.542], [5.948, 10.255, 19.298], [0.399, 10.592, 19.217], [9.674, 8.539, 20.958], [6.91, 10.668, 14.292], [3.164, 1.54, 22.54], [6.942, 1.542, 21.154], [8.421, 5.572, 19.223], [0.581, 10.289, 21.437], [5.832, 6.791, 21.442], [3.134, 8.46, 19.056], [7.502, 0.535, 16.257], [9.668, 1.546, 20.954], [1.696, 5.041, 21.152], [9.707, 10.293, 22.905], [9.705, 3.294, 22.907], [6.957, 9.091, 16.604], [9.709, 6.791, 22.913], [6.07, 1.558, 17.107], [0.564, 2.878, 14.192], [1.793, 0.883, 17.608], [9.51, 1.947, 18.854], [6.946, 5.042, 21.151], [1.463, 8.462, 18.108], [0.27, 2.299, 17.238], [8.335, 3.492, 19.07], [4.417, 1.541, 20.957], [7.268, 6.791, 22.97], [4.458, 10.292, 22.915], [3.278, 3.149, 14.835], [4.867, 2.933, 15.943], [8.413, 1.542, 22.539], [3.207, 10.528, 18.984], [4.458, 6.788, 22.91], [8.417, 8.54, 22.541], [1.701, 8.54, 21.151], [3.164, 5.039, 22.541], [7.265, 3.293, 22.968], [6.948, 8.54, 21.153], [5.828, 3.292, 21.441], [7.267, 10.29, 22.968], [9.997, 3.422, 15.682], [3.001, 3.866, 18.524], [5.829, 10.29, 21.442], [1.49, 10.437, 16.105], [4.563, 8.172, 17.791], [0.578, 3.291, 21.438], [8.316, 7.713, 18.755], [8.415, 5.042, 22.54], [1.692, 1.54, 21.15], [10.01, 8.798, 18.35], [0.58, 6.792, 21.441], [5.492, 3.251, 19.354], [1.453, 5.025, 18.692], [4.423, 8.546, 20.96], [4.455, 3.29, 22.909], [7.342, 7.814, 14.114], [2.237, 8.103, 15.288], [8.557, 2.156, 15.699], [0.788, 5.208, 16.782], [2.175, 2.699, 13.628], [9.535, 5.317, 14.834], [9.837, 6.201, 16.301], [9.903, 7.916, 16.439], [3.617, 1.769, 17.152]]}, "run_times": ["melt and quench of 2 cells with the learned potential PET-MAD, 64 runs (153 atoms): 1,929 to 5,661 s each on 4 vCPUs (AMD EPYC, Intel Xeon).", "r²SCAN relaxation, 128 runs (153 atoms): 96 to 841 s each on 16 vCPUs (AMD EPYC, Intel Xeon).", "HSE06 single point, 4 runs (153 atoms): 446 to 728 s each on 16 vCPUs (AMD EPYC, Intel Xeon)."]}